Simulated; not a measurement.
{"formula": "CuBe2GaTe4", "space_group": "I-42m", "property": "vacancy", "of": {"defect": "Ga vacancy", "ends_as": "Be on Ga's site beside a vacancy of Be", "charge": 0}, "method": {"name": "r²SCAN+rVV10 supercell, relaxed in a fixed cell", "program": "dft", "known_error": "In 25 pure metals the vacancy's energy was 0.3 eV from the measured one on average and up to 1.1 eV off, and five vacancies other than O's in compounds with a gap were 0.2 to 1.1 eV too low; no alloy or metallic compound was checked, and of magnetic compounds only two oxides, whose O vacancies were 0.3 and 0.9 eV too high."}, "notes": ["It is in a supercell of 64 atoms that repeats every 11.6 Å.", "In the compound the chemical potential of Ga is at most its element's, and wherever it is lower, the vacancy costs less by as much.", "This functional tends to spread holes that may really be localised, with a distortion and a deep level, and no starting structure was made to localise a single one.", "Only the neutral defect was calculated, though in a crystal with a gap a charged one may cost less.", "The values leave out spin–orbit coupling.", "The remaining notes are on the crystal's structure and ground state.", "r²SCAN+rVV10 puts Cu's and Ag's filled d levels too high, so such a compound's gap is typically 0.6 to 1.1 eV too narrow, and can close.", "With spin–orbit coupling a gap in r²SCAN+rVV10 is usually too narrow, so it needn't be nearer the real one than the gap without."], "caution": "Some of these results are doubtful; see the notes after them.", "values": {"formation_energy_with_its_atom_put_in_its_element_eV": 1.96, "the_same_with_no_atom_moved_eV": 2.71, "element_as": "α-Ga (space group Cmce)", "change_of_net_moment_muB": null}, "structure": {"cell": {"a": 5.818, "c": 11.63}, "sites": [["Cu", "2a", 0, 0, 0], ["Be", "4d", 0, 0.5, 0.25], ["Ga", "2b", 0, 0, 0.5], ["Te", "8i", 0.2443, 0.2443, 0.1332]], "relaxed_in": "r²SCAN+rVV10", "starting_structure": "a calculated one, made by putting other elements into a structure from the Materials Project or the Crystallography Open Database and relaxing it with the learned potential PET-OMat"}, "ground_state": {"method": "r²SCAN+rVV10", "program": "dft", "energy_above_hull_meV_per_atom": 18, "magnetic_order": "none"}, "notes_on_the_results": {"notes": ["Relaxing moves the nearest atoms: 4 Te by 0.15 Å inwards on average. One Be atom moves into the empty site and leaves its own, so the defect is an antisite beside a vacancy of Be. The distances that shorten by 0.4 Å or more, to under 3.6 Å, are 2 Be–Te from 4.87 to 2.48 Å and 1 Be–Te from 6.43 to 2.47 Å.", "It has no moment in this cell, where both spins share an odd number of electrons equally, though a lone vacancy would have at least one unpaired. The crystal's gap in r²SCAN+rVV10 is 1.06 eV, and the vacancy leaves 3.0 holes in the valence band or near it. Electrons or holes crowd the band of so small a cell, and an estimate of that, 0.19 eV, has been taken off the energy. Even so, the vacancy's energy can lie 0.5 eV from a lone one's.", "A learned potential (PET-OMat) gave DFT its first guess, and found no other low minimum by pushing the atoms around this vacancy. Three further starting structures for DFT had a new bond between two of the vacancy's anions, or one anion moved into the empty site. Those gave no clearly lower form. The potential also relaxed nearby atoms of other elements into the empty site. Only its lowest result was a further starting structure for DFT, with one Be moved in from 4.1 Å away. That led to the lowest form. No run began with a new bond between the anions around the site that the Be left, which might lower the form with the moved Be. A form with the site still empty could persist behind a barrier, which wasn't calculated. Such a search can miss a still lower form. Also relaxed: the same site from its first guess, 0.35 eV higher (its largest move is Te's 0.20 Å)."]}, "run_times": {"this_property": ["The learned potential PET-OMat, relaxations of a supercell with a vacancy (63 atoms, 1 defect position): 26 s on 16 vCPUs (AMD EPYC).", "r²SCAN+rVV10 relaxation in a fixed cell, 4 runs (63 atoms, 9 k-points): from 33 s (5 steps) to 2.3 min (14 steps) on 16 vCPUs (AMD EPYC), summing to 5.4 min.", "r²SCAN+rVV10 single point, 10 runs (63 atoms): from 24 s (9 k-points) to 1.8 min (9 k-points, spin-polarised) on 16 vCPUs (AMD EPYC), summing to 10 min.", "r²SCAN+rVV10 single point, 2 runs (8 atoms): 8 s (72 k-points) and 10 s (128 k-points) on 4 vCPUs (AMD EPYC).", "r²SCAN+rVV10 relaxation in a fixed cell, 2 runs (9 k-points, 4 steps): 52 s (63 atoms) and 60 s (64 atoms) on 16 vCPUs (Intel Xeon).", "r²SCAN+rVV10 single point, 2 runs (63 atoms, 9 k-points, spin-polarised): 1.8 to 2.5 min each on 16 vCPUs (Intel Xeon).", "r²SCAN+rVV10 single point, 3 runs (63 atoms): from 4.2 min (9 k-points, spin-polarised) to 11 min (16 k-points) on 4 vCPUs (Intel Xeon), summing to 20 min.", "Together these used 7.3 vCPU-hours.", "Its runs, timed or not, include those on the perfect crystal, but not any shared ones behind its element's energy.", "Besides those, the learned potential PET-OMat, relaxations with an atom of another element moved into the empty site: 6 min on 16 vCPUs (AMD EPYC), for 64 vacancies at once."]}}